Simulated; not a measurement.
{"formula": "Ni6IrPd", "space_group": "P4/mmm", "property": "relaxed structure and formation energy", "method": {"name": "r²SCAN", "program": "dft", "known_error": "On magnetic metals in our tests, it missed measured formation enthalpies by 0.08 eV per atom and volumes by 2% on average. Its competing phases and elements may have used any of our builds. Put on one zero, their energies agreed within 0.13 meV per atom in nine of ten, but about one magnetic run in fifty ended in another state."}, "notes": ["A learned potential took the relaxation's first steps, and DFT finished it. No distortion of lower symmetry was looked for, except any that an order of spins or orbitals brings, so the crystal may be unstable against one.", "The values with spin–orbit coupling rest on a further run, with no atom moved and the spins started along c. All the others leave it out.", "The hull is built from a list of measured and predicted phases of these elements, in the same method. Most of those were relaxed by a learned potential and then loosely by DFT, which in a few left the potential's cell as it was.", "In our tests the cohesive energies of 22 transition metals missed by 0.4 eV per atom on average, and a compound carries its elements' errors in proportion.", "The states at the Fermi level are averaged over about 0.1 eV.", "A label such as Ni1 counts that element's sites, in the structure's order.", "The formation energy is relative to ferromagnetic fcc Ni, fcc Ir and fcc Pd (ferromagnetic in r²SCAN, unlike the real metal; the moments lower that metal by about 10 meV per Pd atom).", "Our list of phases has no other structure of this formula, so none was compared.", "The magnetic orders were compared without spin–orbit coupling, which is strong on Ir, and can change which is lowest.", "r²SCAN can give a metal moments that are too large, or that the real one lacks, and can choose the wrong order."], "values": {"formation_energy_eV_per_atom": 0.023, "energy_above_hull_meV_per_atom": 32, "cohesive_energy_eV_per_atom": 4.87, "band_gap_eV": 0.0, "states_at_fermi_level_per_eV_per_atom": 1.13, "unenhanced_sommerfeld_coefficient_mJ_per_K2_per_mol_of_atoms": 2.66, "density_g_per_cm3": 11.55, "volume_Å3_per_atom": 11.7, "magnetic_order": "ferromagnetic", "kind_of_order_is_decided_in_this_method": true, "net_moment_μB_per_formula_unit": 6.1, "formation_energy_with_spin_orbit_eV_per_atom": 0.02, "band_gap_with_spin_orbit_eV": 0.0, "states_at_fermi_level_with_spin_orbit_per_eV_per_atom": 1.15, "dimensions_of_bonding": 3, "is_polar": false, "nearest_neighbours_Å": {"Ni–Ir": 2.53, "Ni–Ni": 2.53, "Ni–Pd": 2.55}, "neighbours": {"Ni1": "8 Ni at 2.53 Å and 4 Ir at 2.55 Å [cuboctahedron]", "Ni2": "4 Pd at 2.55 Å and 8 Ni at 2.57 Å [cuboctahedron]", "Ni3": "8 Ni (2 at 2.53, 4 at 2.55 and 2 at 2.57 Å), 2 Ir at 2.53 Å and 2 Pd at 2.57 Å [cuboctahedron]", "Ir": "12 Ni (8 at 2.53 and 4 at 2.55 Å) [cuboctahedron]", "Pd": "12 Ni (4 at 2.55 and 8 at 2.57 Å) [cuboctahedron]"}, "shortest_distances_of_other_pairs_Å": {"Ir–Ir": 3.6, "Pd–Pd": 3.6, "Ir–Pd": 3.6}, "lowest_mixture_of_other_formulas": [{"formula": "Ni", "share_of_atoms": 0.583}, {"formula": "NiIr", "space_group": "I4_1/amd", "share_of_atoms": 0.25, "formation_energy_eV_per_atom": -0.021, "structure_is_from": "Alexandria"}, {"formula": "NiPd3", "space_group": "P4/mmm", "share_of_atoms": 0.167, "formation_energy_eV_per_atom": -0.023, "structure_is_by_analogy": true}], "energy_above_that_mixture_meV_per_atom": 32}, "structure": {"cell": {"a": 3.603, "c": 7.209}, "sites": [["Ni", "1a", 0, 0, 0], ["Ni", "1b", 0, 0, 0.5], ["Ni", "4i", 0, 0.5, 0.2463], ["Ir", "1c", 0.5, 0.5, 0], ["Pd", "1d", 0.5, 0.5, 0.5]], "relaxed_in": "r²SCAN", "before_relaxation": {"source": "a calculated one from the Alexandria database", "space_group": "P4/mmm", "cell": {"a": 3.634, "c": 7.264}, "sites": [["Ni", "1a", 0, 0, 0], ["Ni", "1b", 0, 0, 0.5], ["Ni", "4i", 0, 0.5, 0.2455], ["Ir", "1c", 0.5, 0.5, 0], ["Pd", "1d", 0.5, 0.5, 0.5]]}}, "run_times": {"relaxation_and_ground_state": ["The learned potential PET-OMat, first guess at the structure, which DFT may not use (8 atoms): 7 s on 4 vCPUs (AMD EPYC).", "r²SCAN single point, 14 runs (8 atoms): from 10 s (486 k-points, light settings) to 37 s (968 k-points, spin-polarised) on 4 vCPUs (AMD EPYC), summing to 4.7 min.", "r²SCAN relaxation, 3 runs (8 atoms): from 11 s (384 k-points, spin-polarised, 6 steps) to 17 s (968 k-points, spin-polarised, 5 steps) on 16 vCPUs (AMD EPYC), summing to 39 s.", "r²SCAN relaxation (8 atoms, 384 k-points, 5 steps): 18 s on 4 vCPUs (AMD EPYC).", "r²SCAN single point with band energies (8 atoms, 968 k-points, bands at 234 k-points, spin-polarised): 20 s on 16 vCPUs (AMD EPYC).", "r²SCAN single point with density of states (8 atoms, 216 k-points, 1,728-point k-mesh for the density of states, spin-polarised): 17 s on 16 vCPUs (AMD EPYC).", "r²SCAN+SOC single point with density of states (8 atoms, 216 k-points, 1,728-point k-mesh for the density of states): 25 s on 16 vCPUs (AMD EPYC).", "Together these used 47 vCPU-minutes."]}}